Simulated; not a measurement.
{"formula": "Ba2Rh3InSn4", "space_group": "P-4m2", "property": "relaxed structure and formation energy", "method": {"name": "r²SCAN", "program": "our DFT code", "known_error": "On alloys and other crystals with few anions or none in our tests, it missed measured formation enthalpies by 0.05 eV per atom and volumes by 1.5% on average. Its competing phases and elements may have used any of our builds. Put on one zero, their energies agreed within 0.13 meV per atom in nine of ten, but about one magnetic run in fifty ended in another state."}, "notes": ["A learned potential took the relaxation's first steps, and DFT finished it. No distortion of lower symmetry was looked for, except any that an order of spins or orbitals brings, so the crystal may be unstable against one.", "The values with spin–orbit coupling rest on a further run, with no atom moved. All the others leave it out.", "The hull is built from a list of measured and predicted phases of these elements, in the same method. Most of those were relaxed by a learned potential and then loosely by DFT, which in a few left the potential's cell as it was.", "In our tests the cohesive energies of 22 transition metals missed by 0.4 eV per atom on average, and a compound carries its elements' errors in proportion.", "The states at the Fermi level are averaged over about 0.1 eV.", "A label such as Rh1 counts that element's sites, in the structure's order.", "The formation energy is relative to bcc Ba, fcc Rh, tetragonal In and grey Sn.", "Our list of phases has no other structure of this formula, so none was compared.", "r²SCAN puts grey tin, the reference for Sn, about 0.1 eV per atom too far below white tin, the metal (against the real difference in Mehl et al., arXiv:2010.07168). So a metal's formation energy can be about 0.1 eV too high for each Sn atom, as our fit to measured intermetallics also finds, with a wide scatter. That changes its energy above the hull only where elemental Sn is a competing phase."], "values": {"formation_energy_eV_per_atom": -0.566, "energy_above_hull_meV_per_atom": 96, "cohesive_energy_eV_per_atom": 4.15, "band_gap_eV": 0.0, "states_at_fermi_level_per_eV_per_atom": 0.68, "unenhanced_sommerfeld_coefficient_mJ_per_K2_per_mol_of_atoms": 1.61, "density_g_per_cm3": 7.89, "volume_Å3_per_atom": 24.69, "magnetic_order": "none", "formation_energy_with_spin_orbit_eV_per_atom": -0.565, "band_gap_with_spin_orbit_eV": 0.0, "states_at_fermi_level_with_spin_orbit_per_eV_per_atom": 0.69, "dimensions_of_bonding": 3, "is_polar": false, "nearest_neighbours_Å": {"Rh–Sn": 2.68, "In–Sn": 2.85, "Ba–Sn": 3.54}, "neighbours": {"Ba": "8 Sn (4 at 3.54 and 4 at 3.62 Å), 6 Rh (4 at 3.61 and 2 at 3.70 Å) and 2 In at 3.70 Å", "Rh1": "4 Sn at 2.85 Å, 4 In at 3.31 Å and 4 Ba at 3.70 Å", "Rh2": "5 Sn (1 at 2.68 and 4 at 2.69 Å) and 4 Ba at 3.61 Å", "In": "4 Sn at 2.85 Å, 4 Rh at 3.31 Å and 4 Ba at 3.70 Å", "Sn1 and Sn2": "4 Rh at 2.69 Å, 4 Sn at 3.31 Å and 4 Ba at 3.62 Å", "Sn3": "3 Rh (1 at 2.68 and 2 at 2.85 Å), 2 In at 2.85 Å and 4 Ba at 3.54 Å"}, "lowest_mixture_of_other_formulas": [{"formula": "BaRhSn2", "space_group": "Cmcm", "share_of_atoms": 0.8, "formation_energy_eV_per_atom": -0.699, "structure_is_by_analogy": true}, {"formula": "RhIn", "space_group": "Pm-3m", "share_of_atoms": 0.2, "formation_energy_eV_per_atom": -0.515, "structure_is_from": "the Materials Project"}], "energy_above_that_mixture_meV_per_atom": 96}, "structure": {"cell": {"a": 4.686, "c": 11.242}, "sites": [["Ba", "2g", 0, 0.5, 0.2543], ["Rh", "1a", 0, 0, 0], ["Rh", "2g", 0, 0.5, 0.6174], ["In", "1b", 0.5, 0.5, 0], ["Sn", "1c", 0.5, 0.5, 0.5], ["Sn", "1d", 0, 0, 0.5], ["Sn", "2g", 0, 0.5, 0.8561]], "relaxed_in": "r²SCAN", "before_relaxation": {"source": "a calculated one from the Alexandria database", "space_group": "P-4m2", "cell": {"a": 4.71, "c": 11.358}, "sites": [["Ba", "2g", 0, 0.5, 0.2546], ["Rh", "1a", 0, 0, 0], ["Rh", "2g", 0, 0.5, 0.6179], ["In", "1b", 0.5, 0.5, 0], ["Sn", "1c", 0.5, 0.5, 0.5], ["Sn", "1d", 0, 0, 0.5], ["Sn", "2g", 0, 0.5, 0.8556]]}}, "repeats": [{"of": "relaxation and ground state", "report": ["VASP relaxed Ba₂Rh₃InSn₄ again in r²SCAN, from our DFT code's structure but with its own starting spins, with VASP's own PAW files and energies of the elements. Our DFT code's values are in brackets.", "It has space group P-4m2, with a = 4.691 Å (4.686 Å), c = 11.221 Å (11.242 Å), and no atom shifted by more than 0.008 Å within the cell.", "Formation energy: −0.563 eV per atom (−0.566).", "Volume: 24.69 Å³ per atom (24.69).", "Gap: 0.00 eV (0.00)."], "run_times": {"this_calculation": ["The learned potential PET-OMat, finite-difference Hessian to precondition DFT's relaxation (10 atoms): 11 s on 4 vCPUs (AMD EPYC)."]}}], "notes_on_the_results": {"notes": ["No lower state came from starting with parallel or opposed spins."]}, "run_times": {"relaxation_and_ground_state": ["The learned potential PET-MAD, first guess at the structure, which DFT may not use (10 atoms): 13 s on 4 vCPUs (AMD EPYC).", "Our DFT code, r²SCAN single point, 8 runs: from 24 s (10 atoms, 128 k-points, spin-polarised, light settings) to 2.5 min (20 atoms, 64 k-points, spin-polarised, light settings) on 4 vCPUs (Intel Xeon), summing to 8.8 min.", "Our DFT code, r²SCAN single point (20 atoms, 64 k-points, spin-polarised, light settings): 13 s on 16 vCPUs (AMD EPYC).", "Our DFT code, r²SCAN relaxation (10 atoms, 192 k-points, 5 steps): 26 s on 16 vCPUs (Intel Xeon).", "Our DFT code, r²SCAN single point with band energies (10 atoms, 196 k-points, bands at 101 k-points): 13 s on 16 vCPUs (AMD EPYC).", "Our DFT code, r²SCAN single point with density of states (10 atoms, 72 k-points, 576-point k-mesh for the density of states): 90 s on 4 vCPUs (Intel Xeon).", "Our DFT code, r²SCAN+SOC single point with density of states (10 atoms, 72 k-points, 576-point k-mesh for the density of states): 19 s on 16 vCPUs (AMD EPYC).", "Together these used 61 vCPU-minutes."]}}